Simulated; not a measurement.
{"property": "migration barrier of a dopant or an impurity", "host": "InGaAs2", "host_structure": "ordered zinc-blende", "guest": "Br", "defect": "interstitial Br", "charge": 1, "unpaired_electrons": 0, "choice_of_charge": "A rough first look in r²SCAN tried the charges +1 and −1. This one was taken as the lowest of those over part of the gap. It needn't be the stable one at a given Fermi level.", "definition": "The highest point of the lowest path that was found on which the guest can travel without end in at least one direction, counted from the defect's lowest form (a form is a relaxed local minimum), at a fixed charge and spin. As for diffusion in equilibrium, the path needn't pass through that form, though a guest that starts there has to get out of it first. The guest may take a host atom's site while that atom stays beside it (within 3.3 Å for the lowest form, unless the path has a lower one, and about 4.7 Å on the way, or 0.3 Å more in the larger cell). It leaves out the energy to form the defect, and any trapping at others.", "method": "Plane-wave PAW DFT in our DFT code, on the host's r²SCAN lattice, with the supercell fixed and all atoms free. Forms were relaxed from many starts and joined by climbing-image elastic bands, in r²SCAN at 420 eV, in 64 sites with 2×2×2 k-points. The search then went on from its low forms and hops in 144 sites with one mean-value k-point. In all it took 93 relaxations and 71 bands in r²SCAN. r²SCAN's barrier is from single points on the deciding structures, at 520 eV with 2×2×2 k-points. HSE06's adds to each of those the change from r²SCAN to HSE06 in the 64-site cell, where both relaxed the forms and the bands. HSE06 had no search of its own. The barrier has no spin polarisation. Single points at 420 eV, with the searches' k-points, then tested the lowest form and the highest saddle against r²SCAN's triplet and, if that lay under 2.5 eV above, against a start with opposite spins. Warnings about magnetism can come from those. A charged cell has a uniform background, and no correction, which would nearly cancel in a barrier. There is no zero-point, thermal, spin–orbit or added dispersion term.", "known_errors": "Against measured barriers of interstitials, r²SCAN missed 13 in covalent semiconductors, mostly silicon, by 0.11 eV on average (at worst 0.75 too low); 5 of H, Li and He in TiO₂, SnO₂ and In₂O₃ by 0.42 eV on average (at worst 1.15 too low); and 10 loosely measured ones, most in nitrides, by 0.43 eV on average (at worst 1.15 too low). HSE06 did about as well. None was of a halogen or in HfO₂, ZrO₂ or Al₂O₃, and a measured barrier can include trapping or be along a harder direction. The search can miss a lower form or path. A second one, with other random starts and twice the effort, moved 3 of 97 barriers by over 0.1 eV. VASP, on the same structures, came within 0.02 eV of 18 r²SCAN barriers of closed-shell defects in hosts with a gap, on average, and 0.11 at worst.", "migration_barrier_eV": {"r2SCAN": 1.22, "HSE06": 1.24}, "r2SCAN_barrier_is_for_travel": "within the (0 0 1) plane", "directions": {"about": "These are r²SCAN's as relaxed, and those by extent count from form A. Directions and planes are in the conventional cell, and stand for their equivalents, which together may span more dimensions than one path does. All but the lowest had a lighter search, and so are upper bounds.", "r2SCAN_barriers_by_extent_of_travel_eV": {"within the (0 0 1) plane": 1.22, "in all three dimensions": 1.33}}, "path": {"about": "Structures and energies here are r²SCAN's as relaxed, before the final single points, and energies count from form A. A letter stands for all of a form's copies by symmetry, and a hop may be taken either way. Up to five of the lowest forms are listed, with those on the path. Other atoms than those named may lie well off their sites.", "forms": {"A": {"r2SCAN_energy_eV": 0.0, "is": "Br between the sites. Nearest to the guest are 1 As at 2.42 Å and 1 Ga at 2.46 Å."}, "B": {"r2SCAN_energy_eV": 0.14, "is": "Br between the sites. Nearest to the guest are 1 As at 2.39 Å, 1 Ga at 2.45 Å and 1 As at 2.96 Å."}, "C": {"r2SCAN_energy_eV": 0.41, "is": "Br between the sites. Nearest to the guest are 1 As at 2.42 Å and 1 In at 2.62 Å."}, "D": {"r2SCAN_energy_eV": 0.58, "is": "Br between the sites. Nearest to the guest are 1 As at 2.36 Å, 1 In at 2.61 Å and 1 As at 2.93 Å."}}, "hops": [{"hop": 1, "between": ["C", "A"], "largest_moves": "As by 1.6 Å and Br by 1.3 Å", "r2SCAN_energies_along_it_eV": [0.41, 0.52, 0.52, 0.54, 0.74, 1.22, 0.24, 0.0], "is_the_highest": true}, {"hop": 2, "between": ["C", "C"], "largest_moves": "Br by 1.7 Å", "r2SCAN_energies_along_it_eV": [0.41, 0.47, 0.54, 0.47, 0.42]}, {"hop": 3, "between": ["A", "B"], "largest_moves": "Br by 1.5 Å", "r2SCAN_energies_along_it_eV": [0.0, 0.07, 0.2, 0.16, 0.14]}, {"hop": 4, "between": ["B", "B"], "largest_moves": "Ga by 1.4 Å and Br by 1.3 Å", "r2SCAN_energies_along_it_eV": [0.14, 0.54, 0.86, 0.73, 0.31, 0.14]}], "a_sequence_of_hops_that_repeats": [1, 2, 1, 3, 4, 3], "at_the_highest_saddle": "Nearest to the guest are 1 As at 2.39 Å, 1 Ga at 2.51 Å and 1 In at 2.84 Å."}, "r2SCAN_as_relaxed_by_sites_in_the_supercell_eV": {"64": 1.28, "144": 1.23, "64, for the larger cell's form and saddle": 1.28}, "structures": {"about": "The cells are the host's r²SCAN ones. The atoms are those within 4.5 Å of the guest, in Å from it, as r²SCAN relaxed them. The saddle needn't lie beside the lowest form.", "space_group": "P-4m2 (115)", "conventional_cell_ang": [[4.153, 0.0, 0.0], [0.0, 4.153, 0.0], [0.0, 0.0, 5.924]], "supercell_ang": [[12.458, 0.0, 11.847], [0.0, 12.458, 11.847], [0.0, -12.458, 11.847]], "lowest_form": ["Br 0.00 0.00 0.00", "As 0.00 -2.40 0.35", "Ga 0.01 1.34 -2.06", "As 0.00 3.07 -0.29", "In -2.28 -1.63 1.59", "In 2.28 -1.63 1.59", "As -2.07 0.63 2.94", "As 2.08 0.62 2.94", "In -2.07 2.73 1.33", "In 2.08 2.73 1.33", "As -2.12 0.73 -3.07", "As 2.13 0.73 -3.07", "Ga 0.00 -3.71 -1.70", "As -4.11 -1.42 -0.25", "Ga 0.00 0.63 4.32", "As 4.12 -1.42 -0.25", "Ga -4.13 0.69 -1.58", "Ga 4.14 0.69 -1.58"], "highest_saddle": ["Br 0.00 0.00 0.00", "As -2.02 -1.22 0.36", "Ga 1.39 -0.55 2.02", "In -1.46 1.83 -1.60", "As 3.15 -0.57 0.32", "As 0.75 1.55 -2.97", "In 2.82 1.52 -1.30", "As 0.81 1.55 3.15", "In -1.48 -2.93 -1.53", "As -1.38 3.56 0.33", "As 0.72 -2.64 -2.88", "Ga 0.75 3.55 1.66", "In 2.80 -2.66 -1.26", "As 0.70 -2.67 3.00", "Ga -3.78 -0.48 1.80", "Ga 0.69 -0.57 -4.27"]}, "warnings_in_any_run_including_those_set_aside": {"cutoff_below_recommended": "The cutoff of 420 eV is below the recommended 500 eV.", "neb_end_point": "The last end point has a residual force of 0.05 eV/Å, so the barrier from this end point is underestimated.", "lost_moment": "An atom or the cell lost its initial magnetic moment."}, "run_times": ["a first look at one charge, with several r²SCAN relaxations side by side, in our DFT code (65 atoms): 739 s on 16 vCPUs (AMD EPYC).", "a stretch of the search, which is many r²SCAN relaxations and elastic bands, in our DFT code, 7 runs (65 to 145 atoms): 497 to 6,511 s each on 16 vCPUs (AMD EPYC).", "r²SCAN single point, in our DFT code, 2 runs (65 atoms): 72 to 98 s each on 16 vCPUs (AMD EPYC).", "r²SCAN single point, at the higher cutoff and on the finer mesh, in our DFT code, 6 runs (145 atoms): 179 to 293 s each on 16 vCPUs (AMD EPYC).", "relaxations in r²SCAN and then in HSE06, in our DFT code, 2 runs (65 atoms): 419 to 453 s each on 16 vCPUs (AMD EPYC).", "elastic bands in r²SCAN and then in HSE06, with their ends' relaxations, in our DFT code, 4 runs (65 atoms): 1,537 to 1,699 s each on 16 vCPUs (AMD EPYC).", "elastic bands in r²SCAN and then in HSE06, with their ends' relaxations, in our DFT code (65 atoms): 1,584 s on 32 vCPUs (AMD EPYC).", "HSE06 single point, in our DFT code (65 atoms): 313 s on 16 vCPUs (AMD EPYC).", "r²SCAN single points that test a closed shell against spin-polarised states, in our DFT code (145 atoms): 537 s on 16 vCPUs (AMD EPYC).", "r²SCAN and HSE06 single points that test a closed shell against spin-polarised states, in our DFT code, 2 runs (65 atoms): 1,853 to 2,229 s each on 16 vCPUs (AMD EPYC)."]}